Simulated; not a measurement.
{"molecule": "SiEt3Cl", "what": "The cross section and rate for the ionisation of chlorotriethylsilane by electrons, with its polarisability, in the gas", "formula": "C6H15ClSi", "ligands": {"Et": "ethyl"}, "about": "Each species is calculated as one molecule in vacuum, in its lowest form found. Molecules are chosen to fill series, and some have never been made.", "series": ["The ions of MEt3Cl, in the gas", "The ions of SiClX3, in the gas", "The ions of SiEt3X, in the gas", "The ions of SiEtₙCl, in the gas", "The ions of SiEt₄₋ₙClₙ, in the gas"], "method": {"structure": "The lowest form found of the neutral, a singlet, from starts that the learned potential OrbMol-v2 proposed. It was relaxed in ωB97X-D3(BJ), in PySCF.", "cross_section": "The binary-encounter-Bethe (BEB) model of Kim and Rudd (Phys. Rev. A 50, 3954), a formula with no fitted constant, on the binding and kinetic energies of Hartree–Fock orbitals from PySCF 2.15.1. Those are in def2-TZVP. The level with the largest share (97%) of the orbital that ωB97X-D3(BJ)'s ion lacks is moved to ωB97M-V's vertical ionisation energy, as is any that lies above that, and the others keep Hartree–Fock's energies, which are often too deep. The rates depend strongly on those levels, so they're rougher than the peak. It's the total over all the ions that a collision gives, but leaves out excitation followed by autoionisation. Orbitals of like energies are listed together. Atoms beyond Ne have that basis uncontracted, and SBKJC core potentials, after Huo and Kim (Chem. Phys. Lett. 319, 576). Ionisation from those cores is left out.", "on_G₀W₀'s_levels": "The same sum, on ωB97X-D3(BJ)'s orbitals in that basis, with their binding energies from PySCF's G₀W₀ (density-fitted, by analytic continuation), and with no level moved. Each estimates a band of the photoelectron spectrum, without spin–orbit coupling, though beyond about 20 eV a real band often breaks up into satellites. Levels that DFT puts deeper than 40 eV only keep DFT's energies, and are marked so. A level's make-up is Löwdin's, in the free atoms' orbitals.", "dipole_and_polarisability": "ωB97M-V without its VV10 term, in PySCF, with all electrons in x2c-TZVPPall and diffuse functions. The polarisability is the electronic part alone, from the dipole in small static fields."}, "checks_against_measurements": ["On 13 measured peak cross sections of main-group molecules (etchants, CO2 and halides of Si, Ga, Ge and Sn), BEB on Hartree–Fock's levels is off by a mean of 1.54 Å² (20.6%), and it misses the limits that were set beforehand (20% in values, 50% in their differences, and 85% of those with the right sign). Its mean signed error is -9.8%, and its largest is 3.71 Å². Its differences between related molecules are 38% off, and 10 of the 11 that are clearly not zero have the right sign. On those 13, BEB on G₀W₀'s levels is off by 22.7%, and misses the limits too. On 7 more (alcohols, oxides of nitrogen and C2H2), which are too few to judge, the two are off by 12.5% and 20.6%, or 16.1% and 19.5% with a rough value for SiMe4.", "The rates, and the cross sections away from the peak, aren't checked.", "On 240 measured photoelectron bands up to 20 eV, of 50 small closed-shell molecules with no metal (matched in order), G₀W₀ is off by a mean of 0.24 eV (1.6%) and at most 1.0 eV, which passes the limit of 3% that was set beforehand. On 58 measured first bands of closed shells, many with heavy atoms, G₀W₀ is off by a mean of 0.15 eV (1.3%) and at most 0.5 eV, which passes the limit of 3% that was set beforehand. Radicals' aren't checked.", "On 16 measured polarisabilities (of hydrides, halides, three metallocenes and OsO4), ωB97M-V is off by a mean of 0.31 Å³ (3.6%), which passes the limit of 6% that was set beforehand, as do its trends. It had no case like this one, so this counts as unchecked."], "vertical_ionisation_energy_eV": {"ωB97M-V": 9.92, "PBE0-D3(BJ)": 9.55, "r²SCAN-D4": 9.29, "B2GP-PLYP-D3(BJ)": 9.89, "CCSD(T)": 10.08}, "Hartree–Fock_orbitals_[binding_eV,kinetic_eV,electrons]": [[11.0, 29.9, 4, "moved to the ionisation energy"], [12.5, 24.6, 4], [12.7, 27.2, 2], [13.3, 28.2, 2], [13.6, 27.0, 4], [13.8, 32.0, 2], [14.1, 29.8, 2], [14.5, 29.6, 2], [15.0, 26.3, 2], [15.7, 25.9, 4], [16.3, 23.6, 2], [16.8, 22.4, 4], [17.8, 21.0, 2], [22.8, 33.3, 4], [23.4, 30.8, 2], [27.6, 34.5, 4], [28.1, 30.4, 2], [29.4, 15.3, 2], [305.3, 435.9, 12]], "BEB_cross_section_Å²": {"10 eV": 0.0225, "12 eV": 0.596, "15 eV": 2.48, "20 eV": 7.66, "30 eV": 15.2, "50 eV": 21.4, "70 eV": 22.6, "100 eV": 21.9, "200 eV": 17.1, "500 eV": 9.89, "1000 eV": 5.95}, "its_peak": {"eV": 72, "Å²": 22.7}, "BEB_rate_coefficient_for_Maxwellian_electrons_m³_per_s": {"kT = 2 eV": {"value": 4.1e-16, "with_the_methods'_highest_and_lowest_ionisation_energies": [3.8e-16, 5.4e-16]}, "kT = 3 eV": {"value": 3.7e-15, "with_the_methods'_highest_and_lowest_ionisation_energies": [3.6e-15, 4.4e-15]}, "kT = 5 eV": {"value": 2.7e-14, "with_the_methods'_highest_and_lowest_ionisation_energies": [2.6e-14, 2.9e-14]}, "kT = 10 eV": {"value": 1.5e-13, "with_the_methods'_highest_and_lowest_ionisation_energies": [1.5e-13, 1.6e-13]}}, "on_G₀W₀'s_levels": {"G₀W₀_levels_[binding_eV,kinetic_eV,electrons,make-up]": [[10.3, 30.5, 4, "54% C 2p, 22% Cl 3p"], [11.8, 25.0, 4, "67% Cl 3p"], [12.0, 27.7, 2, "37% C 2p, 36% Cl 3p"], [12.6, 28.9, 2, "51% C 2p, 46% H 1s"], [12.9, 27.5, 4, "50% C 2p, 43% H 1s"], [12.9, 32.8, 2, "75% C 2p, 23% H 1s"], [13.2, 30.1, 2, "66% C 2p, 24% H 1s"], [13.6, 29.7, 2, "71% C 2p"], [14.1, 27.1, 2, "53% C 2p, 22% H 1s"], [14.7, 26.6, 4, "65% C 2p, 29% H 1s"], [15.3, 23.8, 2, "63% C 2p, 27% H 1s"], [15.7, 22.6, 4, "62% C 2p, 27% H 1s"], [16.4, 21.6, 2, "50% C 2p"], [20.3, 34.2, 4, "39% C 2s, 36% H 1s"], [20.9, 31.2, 2, "36% C 2s, 30% H 1s"], [24.0, 35.4, 4, "60% C 2s, 28% H 1s"], [24.3, 30.8, 2, "51% C 2s, 23% H 1s"], [24.9, 15.3, 2, "68% Cl 3s"], [279.3, 435.5, 12, "99% C 1s", "DFT's"]], "BEB_cross_section_Å²": {"12 eV": 0.481, "15 eV": 3.11, "20 eV": 9.05, "30 eV": 17.5, "50 eV": 23.9, "70 eV": 25.0, "100 eV": 24.0, "200 eV": 18.6, "500 eV": 10.7, "1000 eV": 6.41}, "its_peak": {"eV": 70, "Å²": 25.0}, "BEB_rate_coefficient_for_Maxwellian_electrons_m³_per_s": {"kT = 2 eV": 4.5e-16, "kT = 3 eV": 4.3e-15, "kT = 5 eV": 3.1e-14, "kT = 10 eV": 1.7e-13}, "agreement": "Its first level, at 10.30 eV, is 4% above ωB97M-V's vertical ionisation energy without its spin–orbit shift. Its peak is 10% above that on Hartree–Fock's levels, and its rate at kT = 3 eV is 16% above theirs."}, "in_ωB97M-V": {"dipole_moment_D": 2.16, "mean_polarisability_Å³": 16.8}, "atoms_in_ωB97X-D3(BJ)_Å": "Si 0.000 0.000 0.000; C -2.794 -0.109 0.457; C -1.743 -0.084 -0.662; H -3.819 -0.158 0.056; H -2.658 -0.980 1.119; H -2.732 0.793 1.088; H -1.904 0.778 -1.330; H -1.831 -0.980 -1.300; C 0.173 -2.836 0.302; C 0.430 -1.505 1.017; H 0.733 -2.892 -0.645; H -0.895 -2.961 0.058; H 0.472 -3.698 0.919; H -0.148 -1.451 1.957; H 1.491 -1.421 1.309; C -0.066 2.849 0.206; C 0.301 1.569 0.965; H 0.488 2.920 -0.743; H -1.141 2.876 -0.039; H 0.160 3.753 0.793; H 1.365 1.584 1.258; H -0.271 1.499 1.908; Cl 1.269 0.026 -1.649", "run_times": ["ωB97X-D3(BJ) relaxations of a neutral species, with its vibrations, and its single points in four functionals and with spin–orbit coupling, and its ions at that structure, its Hartree–Fock orbitals and its dipole in small fields, in PySCF (23 atoms): 754 s on 8 vCPUs (AMD EPYC).", "ωB97X-D3(BJ) single points of a neutral and its cation, with the neutral's Hartree–Fock orbitals and G0W0 levels, in PySCF (23 atoms): 183 s on 8 vCPUs (AMD EPYC)."]}